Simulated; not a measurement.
{"formula": "Ce2Re3Si5", "space_group": "P4/mnc", "property": "relaxed structure and formation energy", "method": {"name": "r²SCAN", "program": "our DFT code", "known_error": "On alloys and other crystals with few anions or none in our tests, it missed measured formation enthalpies by 0.05 eV per atom and volumes by 1.5% on average. Its competing phases and elements may have used any of our builds. Put on one zero, their energies agreed within 0.13 meV per atom in nine of ten, but about one magnetic run in fifty ended in another state."}, "notes": ["A learned potential took the relaxation's first steps, and DFT finished it. No distortion of lower symmetry was looked for, except any that an order of spins or orbitals brings, so the crystal may be unstable against one.", "The values with spin–orbit coupling rest on a further run, with no atom moved and the spins started along c. All the others leave it out. In our tests on six compounds, our DFT code and VASP differed by 0.01 eV per atom on average in the coupling's effect on the formation energy.", "The hull is built from a list of measured and predicted phases of these elements, in the same method. Most of those were relaxed by a learned potential and then loosely by DFT, which in a few left the potential's cell as it was.", "In our tests the cohesive energies of 22 transition metals missed by 0.4 eV per atom on average, and a compound carries its elements' errors in proportion.", "The states at the Fermi level are averaged over about 0.1 eV.", "A label such as Re1 counts that element's sites, in the structure's order.", "The formation energy is relative to fcc Ce, hcp Re and diamond Si.", "Our list of phases has no other structure of this formula, so none was compared.", "r²SCAN leaves the 4f electron of trivalent Ce at the Fermi level, which can make an insulator a metal. A partly filled 4f shell has several states in r²SCAN, and a calculation can end in one that is up to 0.1 eV per atom above the lowest.", "The moment on Ce is the spin alone, without the orbital moment, which opposes the spin and is usually larger."], "caution": "Some of these results are doubtful; see the notes after them.", "values": {"formation_energy_eV_per_atom": -0.619, "energy_above_hull_meV_per_atom": 0, "cohesive_energy_eV_per_atom": 6.01, "band_gap_eV": 0.0, "states_at_fermi_level_per_eV_per_atom": 0.72, "unenhanced_sommerfeld_coefficient_mJ_per_K2_per_mol_of_atoms": 1.7, "density_g_per_cm3": 9.58, "volume_Å3_per_atom": 16.97, "magnetic_order": "antiferromagnetic", "kind_of_order_is_decided_in_this_method": true, "net_moment_μB_per_formula_unit": 0.0, "formation_energy_with_spin_orbit_eV_per_atom": -0.607, "band_gap_with_spin_orbit_eV": 0.0, "states_at_fermi_level_with_spin_orbit_per_eV_per_atom": 0.74, "dimensions_of_bonding": 3, "is_polar": false, "nearest_neighbours_Å": {"Re–Si": 2.48, "Ce–Si": 2.9}, "neighbours": {"Ce": "9 Si at 2.90 to 3.22 Å, 7 Re at 3.16 to 3.71 Å and 2 Ce at 3.87 Å", "Re1": "6 Si (4 at 2.48 and 2 at 2.68 Å), 2 Re at 2.81 Å and 4 Ce at 3.32 Å", "Re2": "6 Si (2 at 2.49 and 4 at 2.51 Å), 2 Re at 2.97 Å and 3 Ce (2 at 3.16 and 1 at 3.55 Å)", "Si1": "4 Re at 2.51 Å, 2 Si at 2.75 and 2.87 Å and 4 Ce at 3.09 Å", "Si2": "3 Re (2 at 2.51 and 1 at 2.68 Å), 4 Si (2 at 2.57 and 2 at 2.81 Å) and 4 Ce (2 at 3.19 and 2 at 3.22 Å)", "Si3": "4 Re (2 at 2.48 and 2 at 2.49 Å), 2 Si at 2.57 Å and 3 Ce (1 at 2.90 and 2 at 2.99 Å)"}, "lowest_mixture_of_other_formulas": [{"formula": "CeRe2Si2", "space_group": "Imma", "share_of_atoms": 0.57, "formation_energy_eV_per_atom": -0.584, "structure_is_by_analogy": true}, {"formula": "Ce10Si17", "space_group": "Imm2", "share_of_atoms": 0.232, "formation_energy_eV_per_atom": -0.714, "structure_is_by_analogy": true}, {"formula": "Re4Si7", "space_group": "Cm", "share_of_atoms": 0.198, "formation_energy_eV_per_atom": -0.421, "structure_is_from": "the Materials Project"}], "energy_above_that_mixture_meV_per_atom": -38}, "measured": ["Measurements find no magnetic order, down to 2 K, by magnetic susceptibility, on a single crystal (Sanki et al., arXiv:2111.12597, 2021).", "The measured Debye temperature is 312 K, from the low-temperature heat capacity, on a single crystal (Sanki et al., arXiv:2111.12597, 2021).", "The measured Sommerfeld coefficient is 39.22 mJ/K² per mole of formula units, from 2 to 8 K, from the heat capacity, on a single crystal (Sanki et al., arXiv:2111.12597, 2021).", "Measured: Sommerfeld coefficient 3.92 mJ/(K² mol of atoms) (from 2 to 8 K, from the heat capacity, on a single crystal)."], "structure": {"cell": {"a": 10.997, "c": 5.611}, "sites": [["Ce", "8h", 0.0752, 0.2371, 0], ["Re", "4d", 0, 0.5, 0.25], ["Re", "8h", 0.3554, 0.6246, 0], ["Si", "4e", 0, 0, 0.2553], ["Si", "8g", 0.1726, 0.6726, 0.25], ["Si", "8h", 0.1841, 0.4768, 0]], "relaxed_in": "r²SCAN", "before_relaxation": {"source": "a calculated one from the Materials Project", "space_group": "P4/mnc", "cell": {"a": 10.991, "c": 5.602}, "sites": [["Ce", "8h", 0.0756, 0.2381, 0], ["Re", "4d", 0, 0.5, 0.25], ["Re", "8h", 0.3562, 0.6249, 0], ["Si", "4e", 0, 0, 0.2527], ["Si", "8g", 0.1729, 0.6729, 0.25], ["Si", "8h", 0.1841, 0.4772, 0]]}}, "notes_on_the_results": {"notes": ["The relaxed crystal is itself among the listed phases, one from the Materials Project, and the Materials Project or the COD lists a sample in its space group.", "DFT often gives a metal weak moments that the real one lacks, so this one's may not be real.", "Spin–orbit coupling takes its largest spin moment from 0.46 to 0.28 μB."]}, "run_times": {"relaxation_and_ground_state": ["The learned potential PET-MAD, first guess at the structure, which DFT may not use (40 atoms): 16 s on 4 vCPUs (AMD EPYC).", "Our DFT code, r²SCAN single point (40 atoms, 16 k-points, spin-polarised): 52 s on 4 vCPUs (AMD EPYC).", "Our DFT code, r²SCAN single point, 38 runs: from 13 s (40 atoms, 72 k-points, light settings) to 4.8 min (40 atoms, 72 k-points, spin-polarised, light settings) on 16 vCPUs (AMD EPYC), summing to 58 min.", "Our DFT code, r²SCAN relaxation, 3 runs (40 atoms, 72 k-points, spin-polarised): from 69 s (5 steps) to 1.9 min (7 steps) on 16 vCPUs (AMD EPYC), summing to 4.7 min.", "Our DFT code, r²SCAN single point (80 atoms, 32 k-points, spin-polarised, light settings): 21 min on 16 vCPUs (AMD EPYC).", "Our DFT code, r²SCAN single point with band energies (40 atoms, 160 k-points, bands at 71 k-points, spin-polarised): 2.6 min on 16 vCPUs (AMD EPYC).", "Our DFT code, r²SCAN single point with density of states (40 atoms, 45 k-points, 360-point k-mesh for the density of states, spin-polarised): 68 s on 16 vCPUs (AMD EPYC).", "Our DFT code, r²SCAN+SOC single point with density of states (40 atoms, 45 k-points, 360-point k-mesh for the density of states): 4.4 min on 16 vCPUs (AMD EPYC).", "Together these used 25 vCPU-hours."]}}